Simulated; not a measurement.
{"formula": "BaSnF6", "space_group": "R-3", "property": "phonon spectrum", "method": {"name": "harmonic phonons by finite displacements in r²SCAN", "program": "The DFT code for the forces and phonopy 4.13 for the interpolation, with our own scripts for the force constants and sums", "known_error": "In our tests of r²SCAN on insulators without moments, the highest optical frequency at Γ, without any longitudinal shift, was typically 1.3% from the measured one (91 crystals) and the entropy at 298 K 1.2% (62), with nine in ten within about 6 and 4%, but one soft polar mode was 30% too low."}, "notes": ["The force constants are from frozen waves at 6 distinct wavevectors, on a superlattice that is at least 13 Å across.", "The LO–TO splitting is from Born charges and ε∞ found by perturbation theory with r²SCAN.", "The optical frequencies at Γ are without the shift of the longitudinal modes.", "The sums over the modes are given whether or not the crystal survives to each temperature, and leave out anharmonicity and thermal expansion.", "An instability between the calculated wavevectors could be missed, as could a weak one to a uniform strain.", "The Debye temperature is that of a Debye spectrum with the same mean frequency, and can lie far from the usual one, which rests on the sound waves.", "The dispersion's lines are in the reciprocal axes of the conventional cell, and run from Γ up to the wave that doubles the primitive cell. A point with * is interpolated, which is least sure for the lowest branches, and can make a real mode imaginary. At ζ = 0 the longitudinal modes have their shift for that direction.", "Wavevectors q are in the reciprocal axes of the conventional cell.", "The values leave out spin–orbit coupling.", "The remaining notes are on the crystal's structure and ground state.", "The gap of a halide in r²SCAN is typically 25 to 35% too narrow, by our tests."], "structure": {"cell": {"a": 7.407, "c": 7.383}, "sites": [["Ba", "3a", 0, 0, 0], ["Sn", "3b", 0, 0, 0.5], ["F", "18f", 0.0669, 0.2346, 0.6657]], "relaxed_in": "r²SCAN", "starting_structure": "a calculated one from the Materials Project"}, "values": {"has_imaginary_modes": false, "highest_frequency_cm-1": 602, "optical_frequencies_at_gamma_cm-1": [97, 97, 101, 110, 146, 146, 191, 191, 192, 218, 218, 249, 263, 272, 272, 475, 475, 532, 532, 551, 575], "highest_longitudinal_frequency_at_gamma_cm-1": 602, "frequencies_at_zone_boundary_cm-1": {"q = (0, 1/2, 1)": [54, 64, 73, 86, 90, 117, 124, 124, 150, 151, 176, 195, 225, 231, 267, 280, 281, 288, 459, 497, 528, 559, 568, 572], "q = (1/2, 0, 1/2)": [67, 67, 80, 90, 97, 104, 114, 130, 141, 171, 186, 207, 220, 239, 257, 258, 280, 298, 458, 471, 539, 546, 571, 599], "q = (0, 0, 3/2)": [83, 83, 94, 98, 103, 103, 106, 106, 137, 163, 173, 173, 233, 233, 269, 278, 278, 302, 488, 488, 532, 532, 563, 573]}, "dispersion_cm-1": {"(ζ, 0, 0)": {"ζ = 0": [0, 0, 0, 97, 101, 110, 130, 146, 146, 191, 192, 200, 218, 249, 263, 270, 272, 272, 475, 475, 531, 551, 575, 591], "ζ = 3/8*": [33, 45, 70, 89, 105, 114, 117, 131, 140, 177, 189, 194, 216, 255, 262, 272, 276, 279, 467, 476, 531, 560, 574, 583], "ζ = 3/4*": [56, 69, 74, 86, 101, 110, 120, 126, 130, 167, 180, 190, 221, 237, 274, 278, 280, 284, 465, 473, 537, 557, 570, 577], "ζ = 9/8*": [61, 62, 68, 94, 103, 113, 117, 120, 128, 172, 181, 185, 227, 230, 276, 278, 279, 285, 464, 472, 541, 551, 569, 579], "ζ = 3/2": [54, 64, 73, 86, 90, 117, 124, 124, 150, 151, 176, 195, 225, 231, 267, 280, 281, 288, 459, 497, 528, 559, 568, 572]}, "(ζ, ζ, 0)": {"ζ = 0": [0, 0, 0, 97, 101, 110, 130, 146, 146, 191, 192, 200, 218, 249, 263, 270, 272, 272, 475, 475, 531, 551, 575, 591], "ζ = 1/6*": [26, 34, 57, 91, 111, 112, 115, 135, 143, 183, 192, 194, 216, 256, 261, 269, 274, 279, 468, 478, 531, 557, 574, 586], "ζ = 1/4*": [37, 49, 80, 87, 100, 112, 121, 126, 141, 172, 187, 195, 215, 255, 264, 269, 276, 282, 463, 482, 530, 561, 573, 580], "ζ = 1/3*": [46, 61, 80, 86, 101, 108, 120, 128, 142, 162, 181, 196, 215, 248, 269, 272, 279, 285, 460, 488, 529, 565, 570, 574], "ζ = 1/2": [54, 64, 73, 86, 90, 117, 124, 124, 150, 151, 176, 195, 225, 231, 267, 280, 281, 288, 459, 497, 528, 559, 568, 572]}, "(0, 0, ζ)": {"ζ = 0": [0, 0, 0, 97, 97, 101, 146, 146, 158, 191, 191, 192, 218, 218, 249, 272, 272, 317, 475, 475, 531, 531, 575, 602], "ζ = 3/8*": [31, 31, 72, 100, 100, 107, 130, 130, 136, 190, 198, 198, 218, 218, 247, 273, 273, 314, 465, 465, 541, 541, 573, 600], "ζ = 3/4": [52, 52, 86, 102, 102, 113, 116, 116, 117, 185, 191, 191, 224, 224, 258, 276, 276, 299, 459, 459, 549, 549, 570, 590], "ζ = 9/8*": [65, 68, 68, 102, 102, 114, 114, 114, 130, 173, 177, 177, 231, 231, 278, 278, 278, 288, 473, 473, 542, 542, 568, 576], "ζ = 3/2": [83, 83, 94, 98, 103, 103, 106, 106, 137, 163, 173, 173, 233, 233, 269, 278, 278, 302, 488, 488, 532, 532, 563, 573]}}, "density_of_states": {"bin_width_cm-1": 40, "percent_of_modes": [1, 10, 18, 10, 10, 8, 12, 6, 0, 0, 0, 6, 2, 8, 9, 0]}, "mean_frequency_cm-1": 257, "mean_frequency_by_element_cm-1": {"Ba": 92, "Sn": 220, "F": 291}, "debye_temperature_of_the_mean_frequency_K": 493, "widest_gap_cm-1": 141, "branch_groups": [{"branches": 18, "range_cm-1": [0, 317], "kinetic_energy_percent": {"F": 70, "Ba": 17, "Sn": 13}}, {"branches": 2, "range_cm-1": [458, 497], "kinetic_energy_percent": {"F": 100}}, {"branches": 4, "range_cm-1": [528, 602], "kinetic_energy_percent": {"F": 85, "Sn": 15}}], "zero_point_energy_meV_per_atom": 47.8, "vibrational_free_energy_meV_per_atom": {"50 K": 47, "100 K": 44, "200 K": 29, "298 K": 5, "600 K": -109, "1000 K": -318}, "vibrational_entropy_J_per_K_mol_atoms": {"50 K": 3.0, "100 K": 9.1, "200 K": 19.7, "298 K": 27.7, "600 K": 43.6, "1000 K": 56.0}, "isochoric_heat_capacity_J_per_K_mol_atoms": {"50 K": 5.8, "100 K": 12.1, "200 K": 18.4, "298 K": 21.3, "600 K": 23.9, "1000 K": 24.5}, "isochoric_specific_heat_at_298_K_J_per_g_K": 0.46, "mean_on_site_force_constant_N_per_m": {"Ba": 80, "Sn": 577, "F": 126}, "rms_displacement_along_one_axis_at_298_K_Å": {"Ba": 0.1, "Sn": 0.088, "F": 0.126}, "rms_displacement_along_one_axis_at_0_K_Å": {"Ba": 0.039, "Sn": 0.035, "F": 0.067}, "rms_displacement_by_axis_at_298_K_Å": {"Ba": {"c": 0.098, "perpendicular to c": 0.1}, "Sn": {"c": 0.084, "perpendicular to c": 0.09}, "F": {"c": 0.128, "perpendicular to c": 0.124}}}, "ground_state": {"method": "r²SCAN", "program": "dft", "energy_above_hull_meV_per_atom": 0, "magnetic_order": "none"}, "notes_on_the_results": {"notes": ["The zone's boundary is listed only where a wave doubles the cell. The softest mode there has 51% of its kinetic energy on Ba, 29% on Sn and 20% on F, and moves the atoms mostly along c. Ba moves furthest."]}, "run_times": {"this_property": ["r²SCAN single point, 43 runs: from 8 s (8 atoms, 128 k-points) to 23 s (16 atoms, 64 k-points) on 4 vCPUs (AMD EPYC), summing to 13 min.", "r²SCAN single point, 16 runs (32 atoms, 32 k-points): 8 to 19 s each on 16 vCPUs (AMD EPYC), summing to 3.5 min.", "r²SCAN DFPT permittivity and Born charges with their ground state (8 atoms, 81 k-points, further k-points of its own for the field's response): 6 s on 16 vCPUs (AMD EPYC).", "phonopy, phonon spectrum and thermal properties from given force constants (8 atoms): 3 s on 4 vCPUs (AMD EPYC).", "phonopy, phonon density of states from given force constants (8 atoms): 2 s on 4 vCPUs (AMD EPYC).", "phonopy, phonon dispersion from given force constants (8 atoms): 2 s on 4 vCPUs (AMD EPYC).", "Together these used 1.9 vCPU-hours."]}}